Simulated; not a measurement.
{"formula": "C5H9N3S", "space_group": "P-1", "property": "electric field gradients and quadrupole couplings", "method": {"name": "r²SCAN+rVV10", "program": "dft", "known_error": "In our tests on 74 crystals, 83 quadrupole couplings of various elements lay typically 10% from the measured ones, and within 25% four times in five, though small ones can be far off."}, "notes": ["The gradients are for atoms at rest. Vzz is the tensor's principal value of largest size. A coupling is the size of eQVzz/h, for the isotope's tabulated quadrupole moment Q (Stone, IAEA, INDC(NDS)-0833, 2021). A site's number counts its element's sites in the structure's order.", "Our tests had no ²H, and no ¹⁴N in a molecule. Where water or a CH₃, NH₃ or NH₄ group turns, a measured coupling is an average, and can be far smaller.", "The remaining notes are on the crystal's structure and ground state.", "In a crystal of molecules, the gap in r²SCAN+rVV10 was typically 35 to 45% narrower than by G₀W₀ in our tests."], "values": {"sites": {"C1": {"Vzz_1e21_V_per_m2": 2.59, "asymmetry": 0.52}, "C2": {"Vzz_1e21_V_per_m2": 2.57, "asymmetry": 0.59}, "C3": {"Vzz_1e21_V_per_m2": 3.43, "asymmetry": 0.33}, "C4": {"Vzz_1e21_V_per_m2": 2.35, "asymmetry": 0.6}, "C5": {"Vzz_1e21_V_per_m2": 0.58, "asymmetry": 0.41}, "H1": {"Vzz_1e21_V_per_m2": 2.82, "asymmetry": 0.06, "isotope": "2H", "quadrupole_coupling_size_MHz": 0.195, "highest_NQR_line_MHz": 0.149}, "H2": {"Vzz_1e21_V_per_m2": 3.18, "asymmetry": 0.18, "isotope": "2H", "quadrupole_coupling_size_MHz": 0.22, "highest_NQR_line_MHz": 0.175}, "H3": {"Vzz_1e21_V_per_m2": 2.65, "asymmetry": 0.09, "isotope": "2H", "quadrupole_coupling_size_MHz": 0.183, "highest_NQR_line_MHz": 0.141}, "H4": {"Vzz_1e21_V_per_m2": 3.47, "asymmetry": 0.14, "isotope": "2H", "quadrupole_coupling_size_MHz": 0.24, "highest_NQR_line_MHz": 0.188}, "H5": {"Vzz_1e21_V_per_m2": 2.78, "asymmetry": 0.03, "isotope": "2H", "quadrupole_coupling_size_MHz": 0.192, "highest_NQR_line_MHz": 0.145}, "H6": {"Vzz_1e21_V_per_m2": 3.07, "asymmetry": 0.22, "isotope": "2H", "quadrupole_coupling_size_MHz": 0.212, "highest_NQR_line_MHz": 0.171}, "H7": {"Vzz_1e21_V_per_m2": 2.69, "asymmetry": 0.03, "isotope": "2H", "quadrupole_coupling_size_MHz": 0.186, "highest_NQR_line_MHz": 0.141}, "H8": {"Vzz_1e21_V_per_m2": 2.86, "asymmetry": 0.07, "isotope": "2H", "quadrupole_coupling_size_MHz": 0.197, "highest_NQR_line_MHz": 0.151}, "H9": {"Vzz_1e21_V_per_m2": 2.81, "asymmetry": 0.04, "isotope": "2H", "quadrupole_coupling_size_MHz": 0.194, "highest_NQR_line_MHz": 0.148}, "N1": {"Vzz_1e21_V_per_m2": -9.97, "asymmetry": 0.5, "Vzz_axis": "at 41° to its shortest bond (to C)", "isotope": "14N", "quadrupole_coupling_size_MHz": 4.93, "highest_NQR_line_MHz": 4.31}, "N2": {"Vzz_1e21_V_per_m2": -6.85, "asymmetry": 0.38, "Vzz_axis": "at 88° to the line to its nearest atom, an H", "isotope": "14N", "quadrupole_coupling_size_MHz": 3.38, "highest_NQR_line_MHz": 2.86}, "N3": {"Vzz_1e21_V_per_m2": -9.05, "asymmetry": 0.54, "Vzz_axis": "at 85° to the line to its nearest atom, an H", "isotope": "14N", "quadrupole_coupling_size_MHz": 4.47, "highest_NQR_line_MHz": 3.96}, "S": {"Vzz_1e21_V_per_m2": 21.5, "asymmetry": 0.44, "isotope": "33S", "quadrupole_coupling_size_MHz": 36.0, "highest_NQR_line_MHz": 18.6}}}, "structure": {"cell": {"a": 5.831, "b": 7.729, "c": 8.888, "alpha": 107.53, "beta": 100.43, "gamma": 106.05}, "sites": [["C", "2i", 0.0025, 0.4197, 0.2826], ["C", "2i", 0.0974, 0.2537, 0.8975], ["C", "2i", 0.1442, 0.2251, 0.422], ["C", "2i", 0.1923, 0.3592, 0.3534], ["C", "2i", 0.3321, 0.1551, 0.4953], ["H", "2i", 0.0468, 0.8391, 0.5775], ["H", "2i", 0.1744, 0.9492, 0.0681], ["H", "2i", 0.1903, 0.6536, 0.7225], ["H", "2i", 0.2714, 0.7891, 0.1449], ["H", "2i", 0.2742, -0.0025, 0.4365], ["H", "2i", 0.3172, 0.4893, 0.8661], ["H", "2i", 0.3526, 0.1872, 0.627], ["H", "2i", 0.3796, 0.426, 0.3486], ["H", "2i", 0.5146, 0.2203, 0.4814], ["N", "2i", 0.058, 0.5564, 0.226], ["N", "2i", 0.135, 0.8391, 0.1107], ["N", "2i", 0.1371, 0.3988, 0.8393], ["S", "2i", 0.3434, 0.1954, 0.971]], "relaxed_in": "r²SCAN+rVV10", "starting_structure": "a measured one from the Crystallography Open Database"}, "ground_state": {"method": "r²SCAN+rVV10", "program": "dft", "energy_above_hull_meV_per_atom": 208, "magnetic_order": "none"}, "notes_on_the_results": {"notes": ["By Löwdin's projections, N1's p orbital along the axis of Vzz holds 1.57 electrons, and the two across it 1.11 each on average; N2's p orbital along the axis of Vzz holds 1.62 electrons, and the two across it 1.29 each on average; N3's p orbital along the axis of Vzz holds 1.58 electrons, and the two across it 1.17 each on average. These counts move charge from anions to cations, so they compare only between sites with like neighbours, and to about 0.03 electron. In our tests such counts followed large changes of a gradient, but not always those of about 10%.", "The remaining notes are on the crystal's structure and ground state.", "Its volume ends 8% smaller than in the measured structure from which it began. The calculation leaves out thermal and zero-point expansion.", "Another structure of this formula, a measured one (COD 2201354) in space group P2_1/c, made of separate C₅H₉N₃S molecules whose atoms are bonded differently, lies 31 meV per atom below the crystal."]}, "run_times": {"this_property": ["r²SCAN+rVV10 single point with electric field gradients (36 atoms, 128 k-points): 10 s on 16 vCPUs (AMD EPYC).", "r²SCAN+rVV10 single point (36 atoms, 128 k-points): 20 s on 16 vCPUs (AMD EPYC).", "Together these used 8.0 vCPU-minutes."]}}